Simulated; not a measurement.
{"formula": "Sr2BiNiO6", "space_group": "I4/m", "property": "orbital make-up of the electronic states", "method": {"name": "r²SCAN+U (U = 2.4 eV on Ni), with Löwdin's projections of the states", "program": "our DFT code", "known_error": "In our tests on eleven compounds of Cr to Ni, VASP's U, which acts on other orbitals than our DFT code's, gave the d states 1 to 9 points more of the valence edge, in one made the lowest empty state another band's, and moved the d states' centre up by up to 0.4 eV and the anion's p down by up to 0.6 in the five where those were compared, while another choice of orbitals often changes a share by 10 to 60% of itself."}, "notes": ["Our DFT code projects the states on free atoms' orbitals, made orthogonal by Löwdin's method, and our own script averages over energy, so counts and shares are approximate.", "A shell's centre is the mean energy of the middle 80% of its filled states, over all its element's atoms, and its marks are the means around their 10% and 90% points. Its count includes its share of the bonds, so a formally empty shell has one too.", "What a shell has below the lowest energy that is counted, as in the 2s bands of N, O and F, is left out, so its count can be short.", "Energies are from the valence-band top, and states are counted down to −12 eV, or −17 for Bi 6s. A shell may have gaps between its marks, so its centre is a mean and needn't be a level. Weight in a distant band can pull a mark far out, and the centre too.", "The U lowers the filled states of the shell that it acts on and raises the empty ones, so these figures depend on its size.", "The shares of the highest filled and the lowest empty state are means over any states that are degenerate with them. Those within 0.3 eV can differ, since a flatter band nearby can outweigh that state.", "The rest of the states lies in shells that aren't named, such as most elements' outer s, or in no orbital, as between the atoms. Most metals' empty p shells aren't projected on, so their neighbours' counts and shares take in part of that weight.", "The empty d shell of Sr is projected on for the shares, and not for the counts.", "The d shell of Sr is wide enough to take in part of the neighbours' states, so its weight in the filled states can be too high.", "These states are calculated without spin–orbit coupling, which would split Bi 6p.", "The remaining notes are on the crystal's structure and ground state.", "In our tests on oxides, the gap in r²SCAN with a U missed measured ones by 0.5 eV on average, and was about as often too wide as too narrow.", "r²SCAN+U can choose the wrong magnetic order, or give one to a crystal that really has none."], "caution": "The crystal's structure or ground state is in some doubt; see the notes after the results.", "values": {"filled_shells": {"Bi 6s": {"electrons_per_atom": 1.0, "centre_eV": -9.4, "lower_mark_eV": -9.7, "upper_mark_eV": -6.4}, "Bi 6p": {"electrons_per_atom": 1.1, "centre_eV": -4.57, "lower_mark_eV": -5.8, "upper_mark_eV": -2.1}, "Ni 3d": {"electrons_per_atom": 8.0, "centre_eV": -3.65, "lower_mark_eV": -5.4, "upper_mark_eV": -1.2}, "O 2p": {"electrons_per_atom": 5.1, "centre_eV": -2.32, "lower_mark_eV": -5.1, "upper_mark_eV": -0.9}}, "shares_within_0.3_eV_of_the_valence_band_top_percent": {"O 2p": 77, "Ni 3d": 17, "Bi 6s": 1, "Bi 6p": 1, "the rest": 4}, "shares_within_0.3_eV_of_the_conduction_band_bottom_percent": {"O 2p": 59, "Ni 3d": 30, "Bi 6p": 2, "Bi 6s": 2, "Sr 4d": 1, "the rest": 5}, "shares_of_the_highest_filled_state_percent": {"O 2p": 76, "Ni 3d": 17, "Bi 6s": 1, "the rest": 5}, "shares_of_the_lowest_empty_state_percent": {"O 2p": 69, "Ni 3d": 21, "Bi 6s": 5, "the rest": 4}, "other_spins_edge_below_the_valence_band_top_eV": 0.64, "other_spins_edge_above_the_conduction_band_bottom_eV": 0.66, "top_and_bottom_have_opposite_spins": false}, "structure": {"cell": {"a": 5.524, "c": 8.447}, "sites": [["Sr", "4d", 0, 0.5, 0.25], ["Bi", "2a", 0, 0, 0], ["Ni", "2b", 0, 0, 0.5], ["O", "4e", 0, 0, 0.2448], ["O", "8h", 0.2052, 0.322, 0]], "relaxed_in": "r²SCAN+U (U = 2.4 eV on Ni)", "starting_structure": "a calculated one from the Alexandria database"}, "ground_state": {"method": "r²SCAN+U", "program": "our DFT code", "energy_above_hull_meV_per_atom": 57, "magnetic_order": "ferromagnetic"}, "notes_on_the_results": {"notes": ["The remaining notes are on the crystal's structure and ground state.", "The gap depends on the magnetic order: on the k-points of the final runs in r²SCAN+U, an order with opposed spins at +1.9 meV per Ni has a gap about 0.5 eV wider than the given order's.", "The electrons with a U may settle in several states, and this is the lowest that a search found in this cell."]}, "run_times": {"this_property": ["Our DFT code, r²SCAN+U single point with density of states, 2 runs (10 atoms, 7×7×7 k-mesh, 13×13×13 k-mesh for the density of states, spin-polarised): 38 to 39 s each on 16 vCPUs (AMD EPYC).", "Of these, the runs added for the analysis of the shells (methods run: r²SCAN+U) used 10 vCPU-minutes.", "Of these, the runs added for the analysis of the band edges (methods run: r²SCAN+U) used 10 vCPU-minutes.", "A calculation may also rest on runs that weren't added for it."]}}